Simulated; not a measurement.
{"material": "amorphous Al₅₃Y₄₇ oxynitride with 35% N", "nominal_atomic_percent": {"Al": 23.28, "N": 19.63, "O": 36.45, "Y": 20.64}, "how_its_cells_were_made": "The learned potential PET-MAD-S 1.6 cooled 6 melts of about 99 atoms (starting temperature 3500 to 3900 K) at 78 to 86 K/ps, with its pressure corrected to DFT's, to 45% of their starting temperature, and then to 300 K in a few ps. VASP, in r²SCAN+rVV10 without spin, then relaxed each glass's atoms and volume at 0 K. Springs kept the hot anions from pairing. So fast a quench leaves more disorder than a real glass has, and the composition may really crystallise or unmix.", "cell": "Number 2 of 6. One cell's values scatter about the glass's.", "atoms_in_the_cell": {"Al": 23, "N": 20, "O": 36, "Y": 21}, "structure": {"method": "A learned potential's quench, last relaxed in r²SCAN+rVV10 by our DFT code.", "cubic_cell_side_angstrom": 10.996, "positions_angstrom": {"Al": [[2.07, 3.78, 10.54], [10.12, 5.77, 5.13], [10.69, 2.09, 0.23], [5.88, 5.04, 8.86], [4.77, 2.25, 10.23], [3.01, 8.87, 2.36], [5.04, 10.16, 6.68], [6.68, 6.47, 2.93], [5.64, 10.63, 0.92], [10.56, 5.37, 10.85], [7.67, 6.31, 0.02], [3.45, 6.35, 10.66], [5.35, 7.77, 1.18], [1.64, 0.9, 10.3], [7.3, 4.15, 4.54], [1.33, 8.36, 5.04], [9.42, 8.86, 6.46], [5.41, 1.89, 4.7], [4.0, 10.57, 9.16], [9.59, 0.55, 8.76], [9.11, 5.3, 2.56], [9.26, 8.38, 3.92], [9.5, 7.33, 8.98]], "N": [[9.04, 5.35, 0.74], [4.24, 10.25, 2.14], [8.38, 6.95, 3.23], [8.82, 1.98, 7.79], [9.98, 10.37, 7.35], [3.46, 10.89, 7.42], [5.91, 5.43, 4.28], [7.74, 3.95, 2.73], [2.93, 2.18, 10.57], [6.2, 6.15, 1.15], [7.09, 10.94, 2.1], [7.14, 2.31, 5.08], [10.71, 5.04, 3.5], [1.26, 10.2, 5.12], [2.39, 7.67, 3.68], [5.2, 0.44, 10.28], [10.48, 7.66, 5.33], [0.08, 1.43, 9.49], [5.22, 3.32, 8.77], [8.19, 9.35, 5.11]], "O": [[2.07, 8.0, 6.69], [1.42, 2.41, 6.49], [4.72, 2.27, 3.16], [5.92, 5.98, 7.36], [5.23, 8.46, 5.99], [3.02, 4.8, 3.47], [4.81, 6.18, 9.66], [10.05, 1.52, 4.14], [8.4, 7.79, 10.31], [1.7, 4.31, 8.9], [3.55, 7.67, 0.9], [9.83, 9.47, 2.64], [0.63, 6.59, 0.51], [6.27, 9.01, 0.32], [8.46, 5.16, 5.52], [5.47, 7.85, 2.98], [1.89, 1.65, 3.55], [0.38, 3.77, 0.17], [0.04, 8.2, 8.87], [0.1, 4.82, 6.31], [10.24, 5.68, 9.09], [8.46, 7.84, 7.62], [2.28, 10.32, 9.8], [9.11, 2.04, 0.9], [7.38, 5.11, 9.71], [2.49, 7.15, 9.41], [4.96, 9.13, 8.7], [0.91, 1.04, 1.01], [1.52, 9.49, 1.66], [5.0, 0.14, 5.07], [8.67, 10.65, 10.02], [6.59, 10.87, 7.31], [2.96, 4.94, 0.57], [4.44, 2.51, 6.0], [5.53, 3.0, 0.65], [3.12, 5.55, 6.76]], "Y": [[2.78, 0.84, 5.48], [3.87, 6.31, 4.79], [6.1, 9.76, 3.8], [7.63, 3.58, 0.38], [1.51, 5.96, 2.45], [10.73, 3.23, 7.93], [4.17, 7.33, 7.82], [4.89, 4.29, 2.29], [1.29, 8.49, 10.73], [0.62, 3.18, 4.51], [0.45, 10.89, 3.12], [1.13, 6.27, 7.77], [7.07, 9.51, 9.05], [3.26, 1.27, 1.87], [1.23, 9.92, 7.53], [8.47, 9.63, 0.97], [3.28, 3.5, 7.48], [8.83, 0.6, 5.87], [6.58, 2.1, 7.44], [8.2, 1.77, 2.92], [7.12, 6.95, 5.9]]}}, "density": {"method": "The volume that VASP's r²SCAN+rVV10 gave after the learned potential's quench.", "known_error": "It was 4% from the measured density (root mean square) in 45 oxide glasses and dense films.", "g_per_cm3": 4.18}, "thermal_conductivity": {"method": "Calculated by the harmonic theory of Allen and Feldman, in r²SCAN+rVV10 without spin, by our plane-wave PAW DFT code. That relaxed the cell's atoms again at its volume, to 0.003 eV/Å, and found its force constants by perturbation theory, at 500 eV and Γ. They were interpolated to 4×4×4 wavevectors, with the long-ranged forces of the Born charges. A mode's diffusivity sums its couplings to the others by the heat flux, and we gave that sum's delta function a Gaussian's standard deviation of 1.3 meV, which is four spacings of the lower half of the modes. The modes have Bose–Einstein statistics, and the structure is frozen at every temperature. Anharmonicity, the long free paths of sound waves, any electrons' heat and a film's interfaces are left out.", "known_error": "It usually reads low, and it failed its check on films. For about 55 bulk oxide glasses at room temperature, it gave a median 0.8 of the measured value, and 0.65 to 1.1 for eight in ten. About a quarter of those were measured as diffusivities, which we multiplied by our own heat capacities. For 19 oxide and nitride films the median was 0.8 too, but that range was 0.5 to 1.6, and it predicted the changes between one laboratory's films no better than assuming none. In–Zn and In–Ga–Zn oxides read 0.45 to 0.75, and no oxide of Hf or Zr could be checked. Other temperatures are nearly unchecked, and the cold values can be much lower still, as Si₃N₄'s was at 100 K.", "cautions": ["Some of these results are doubtful; see the notes after them."], "at_300_k_w_per_m_k": 0.914, "along_x_y_and_z_at_300_k_w_per_m_k": [0.938, 0.879, 0.926], "by_temperature_w_per_m_k": {"100 K": 0.442, "150 K": 0.622, "200 K": 0.752, "250 K": 0.846, "300 K": 0.914, "400 K": 1.0, "500 K": 1.05, "600 K": 1.08}, "notes_on_the_results": {"cautions": ["In this cell, some interpolated modes away from Γ are imaginary, and are left out."]}}, "dielectric_response": {"method": "Perturbation theory in r²SCAN+rVV10 by our DFT code, on a shifted 2×2×2 mesh, with the ions' part from the harmonic modes at Γ. One soft mode can dominate that part in a cell.", "known_error": "These weren't themselves checked against measurements. In 356 oxide cells both constants were a median 2% above those of a method in VASP, whose static constant erred by about 25% against measured oxides. That one was 1.6 to 1.8 times too high for five of nine films with much La or Zr, and only 0.4 to 0.6 of the four highest measured constants, those of Nb₂O₅, SrTa₂O₆, LaLuO₃ and a bismuth borate.", "electronic_dielectric_constant": 4.08, "static_dielectric_constant": 20.7, "mean_born_charges_e": {"Al": 2.56, "N": -2.63, "O": -2.29, "Y": 3.64}}, "run_times": ["r²SCAN+rVV10 relaxation, perturbation theory with a field and Allen–Feldman sums in our DFT code (100 atoms): 459 s on 16 vCPUs (AMD EPYC)."]}